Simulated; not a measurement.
{"formula": "Sc2ZrAs3", "space_group": "Pnma", "property": "orbital make-up of the electronic states", "method": {"name": "r²SCAN, with Löwdin's projections of the states", "program": "our DFT code", "known_error": "In our tests on 61 crystals, our DFT code and VASP agreed within 0.05 eV on a centre and 1 point on a share nine times in ten, but another choice of orbitals often changes a share by 10 to 60% of itself, and typically moves a centre by 0.1 eV, or by 0.3 for an early metal's d and 0.7 for a metal's p."}, "notes": ["Our DFT code projects the states on free atoms' orbitals, made orthogonal by Löwdin's method, and our own script averages over energy, so counts and shares are approximate.", "A shell's centre is the mean energy of the middle 80% of its filled states, over all its element's atoms, and its marks are the means around their 10% and 90% points. Its count includes its share of the bonds, so a formally empty shell has one too.", "Energies are from the Fermi level, and states are counted down to −17 eV. A shell may have gaps between its marks, so its centre is a mean and needn't be a level. Weight in a distant band can pull a mark far out, and the centre too.", "Densities of states are of both spins, and are converged to about 5%, except beside narrow peaks and in dips. Those at the Fermi level are averaged over about 0.1 eV, so beside a steep edge they take in its tail.", "The rest of the states lies in shells that aren't named, such as most elements' outer s, or in no orbital, as between the atoms. Most metals' empty p shells aren't projected on, so their neighbours' counts and shares take in part of that weight.", "The d shell of Sc is wide enough to take in part of the neighbours' states, so its weight in the filled states and at the Fermi level can be too high."], "values": {"filled_shells": {"Sc 3d": {"electrons_per_atom": 1.8, "centre_eV": -3.01, "lower_mark_eV": null, "upper_mark_eV": -1.1}, "Zr 4d": {"electrons_per_atom": 3.0, "centre_eV": null, "lower_mark_eV": null, "upper_mark_eV": -0.8}, "As 4s": {"electrons_per_atom": 1.6, "centre_eV": -11.44, "lower_mark_eV": -12.1, "upper_mark_eV": -10.4}, "As 4p": {"electrons_per_atom": 4.0, "centre_eV": -3.41, "lower_mark_eV": -5.0, "upper_mark_eV": -2.0}}, "states_at_the_fermi_level_per_eV_per_atom": 0.27, "mean_states_per_eV_per_atom_in_ranges_from_the_fermi_level": {"−1.5 to 0 eV": 0.16, "−0.3 to 0 eV": 0.25, "0 to 0.3 eV": 0.33, "0 to 1.5 eV": 0.61}, "shares_at_the_fermi_level_percent": {"Zr 4d": 41, "Sc 3d": 37, "As 4p": 17, "As 4s": 1, "the rest": 5}, "states_at_the_fermi_level_per_eV_per_atom_of_its_element": {"Sc 3d": 0.29, "Zr 4d": 0.65, "As 4s": 0.003, "As 4p": 0.092}}, "structure": {"cell": {"a": 7.722, "b": 5.462, "c": 11.587}, "sites": [["Sc", "4c", 0.1241, 0.25, 0.2506], ["Sc", "4c", 0.1243, 0.25, 0.583], ["Zr", "4c", 0.1249, 0.25, 0.9159], ["As", "4c", 0.3739, 0.25, 0.4164], ["As", "4c", 0.3748, 0.25, 0.7497], ["As", "4c", 0.3748, 0.25, 0.0838]], "relaxed_in": "r²SCAN", "starting_structure": "a calculated one from the Alexandria database"}, "ground_state": {"method": "r²SCAN", "program": "our DFT code", "energy_above_hull_meV_per_atom": 4, "magnetic_order": "none"}, "notes_on_the_results": {"notes": ["Part of Zr 4d lies far down, among the s bands, which pull its lower mark down to −8.2 eV, and can pull its centre too, which comes out at −3.33 eV, so neither is given as a value.", "Part of Sc 3d lies far down, among the s bands, which pull its lower mark down to −7.9 eV, so that isn't given as a value.", "Within 1.5 eV of the Fermi level the density of states, per eV and atom and averaged over about 0.1 eV, is highest (1.08) at the upper end of that range. Within 1.5 eV of the Fermi level it is lowest (0.085) at −1.05 eV."]}, "run_times": {"this_property": ["Our DFT code, r²SCAN single point with density of states (24 atoms, 105 k-points, 648-point k-mesh for the density of states): 2.8 min on 16 vCPUs (Intel Xeon)."]}}